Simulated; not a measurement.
{"formula": "NaBa4Sb3O12", "space_group": "Im-3m", "property": "point defect", "of": {"defect": "interstitial H"}, "method": {"name": "HSE06 supercell at one k-point, with the atoms held where r²SCAN left them after a search in PBEsol, and corrected for its size", "program": "VASP 6.6.1, with our DFT code for the band gap and the permittivities, and pydefect 0.10.1 for the correction"}, "notes": ["Charges from +1 to −1 were calculated, in a supercell of 80 atoms whose images lie 11.7 Å apart. There, at one mean-value k-point, away from Γ, VASP relaxed twelve defect structures with PBEsol, and then, with r²SCAN, the best at each charge that the defect held. A relaxation stops, often at its first step in the second functional, once it is predicted to gain under 4 meV more in the first or 8 meV in the second, and that gain is counted. One that runs out of steps may have up to 50 meV left. The size correction (after Kumagai and Oba) uses a static permittivity of 23.", "VASP then ran HSE06 on three of the defect's structures and on the perfect cell, with the atoms held. Those are the states that were stable in r²SCAN or might become so, and the hybrid hasn't tested any other charge. The valence-band top is the perfect cell's highest level, moved by r²SCAN's step from its k-point to the true top, and the gap of 3.6 eV is HSE06's by our DFT code. These values leave out spin–orbit coupling, which hardly changes the ground state's gap.", "Only its likeliest places were calculated, so a lower one may have been missed. Only the nearest neighbours are listed, so longer bonds may be left out.", "The remaining notes are on the crystal's structure and ground state.", "The gap in r²SCAN is typically 20 to 30% too narrow, by our tests."], "caution": "Some of these results are doubtful; see the notes after them.", "values": {"host_band_gap_eV": 3.58, "stable_charges": [1, -1], "further_charges_may_be_stable": true, "transition_levels": [{"charges": "+1/-1", "above_valence_band_eV": 3.43, "below_conduction_band_eV": 0.15}]}, "structure": {"cell": {"a": 8.3}, "sites": [["Na", "2a", 0, 0, 0], ["Ba", "8c", 0.25, 0.25, 0.25], ["Sb", "6b", 0, 0.5, 0.5], ["O", "12d", 0.25, 0, 0.5], ["O", "12e", 0.2724, 0, 0]], "relaxed_in": "r²SCAN", "starting_structure": "a measured one from the Crystallography Open Database"}, "ground_state": {"method": "r²SCAN", "program": "our DFT code", "energy_above_hull_meV_per_atom": 0, "magnetic_order": "none"}, "notes_on_the_results": {"notes": ["As the Fermi level rises through the gap, the defect's charge goes from +1 to −1. (+1/−1) lies 3.43 eV above the valence-band top and 0.15 eV below the conduction-band bottom. It takes more than one electron at once (negative U), and there the charge 0 lies 0.14 eV higher by a hydrogen-like estimate.", "Counting from the valence-band top, the study from r²SCAN's energies, in the same gap, has (+1/0) at 3.37 eV; (0/−1) at 3.53 eV. That study's energy at a charge of 0 isn't plain r²SCAN's, whose self-interaction tends to spread a carrier. The trapped electron's energy is taken from its orbital, as calculated in the same structure without that carrier. Not all of that study's levels are settled.", "At a charge of +1, it has 1 O at 0.98 Å. At a charge of −1, it has 1 O at 1.00 Å.", "A charge of 0 came out stable in r²SCAN, and here its energy is only an estimate, so the level that skips it may be false.", "HSE06 often makes so wide a gap too narrow, by a few tenths of an eV or, in the widest, by over 2 eV, so levels may lie further from one edge or both than is given, and one just inside the true gap may be missed."], "on_the_method": {"known_error": "This sort of defect wasn't checked systematically, but donors' levels deeper than 0.1 eV were 0.3 eV from measured ones on average, and anion vacancies' 0.5 eV."}}, "run_times": {"this_property": ["Our DFT code, r²SCAN single point (20 atoms, 32 k-points): 13 s on 4 vCPUs (Intel Xeon).", "Our DFT code, HSE06 single point (20 atoms, 32 k-points): 36 s on 16 vCPUs (Intel Xeon).", "Our DFT code, r²SCAN single point with band energies (20 atoms, 4×4×4 k-mesh, bands at 4 k-points): 13 s on 4 vCPUs (Intel Xeon).", "Our DFT code, r²SCAN DFPT Γ-point phonons, permittivity and Born charges with their ground state (20 atoms, 4×4×4 k-mesh, further k-points of its own for the field's response): 60 s on 16 vCPUs (Intel Xeon).", "pydefect, finite-size charge corrections, 18 runs: 1 to 3 s each on 4 vCPUs, summing to 35 s.", "Its runs, timed or not, include those on the perfect crystal, and the semilocal search for the defect's structures."]}}